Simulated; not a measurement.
{"formula": "ScMnGe2", "space_group": "Pbam", "property": "magnetic moments under pressure", "method": {"name": "r²SCAN, from cells of slightly less and more volume with the shape and atoms relaxed, at 0 K", "program": "dft", "known_error": "In our tests of r²SCAN on three strongly magnetic metals, the net moment's fall with pressure was within 12% of the measured one in two of them, but three times too small in YFe₂, and in 29 crystals whose d ln m/d ln V was 1 or more, another meta-GGA found no magnetic order in half, and typically differed by a factor of two in the rest."}, "notes": ["The remaining notes are on the crystal's structure and ground state.", "r²SCAN can give a metal moments that are too large, or that the real one lacks, and can choose the wrong order."], "values": {"log_moment_slope_with_log_volume": 1.27, "hydrostatic_bulk_modulus_GPa": 80.7}, "structure": {"cell": {"a": 9.522, "b": 10.522, "c": 7.998}, "sites": [["Sc", "4g", 0.1644, 0.1797, 0], ["Sc", "8i", 0.1727, 0.4517, 0.2461], ["Mn", "4e", 0, 0, 0.2454], ["Mn", "8i", 0.0854, 0.7464, 0.2524], ["Ge", "4g", 0.0398, 0.6153, 0], ["Ge", "4g", 0.1346, 0.8965, 0], ["Ge", "4h", 0.0384, 0.6115, 0.5], ["Ge", "4h", 0.124, 0.9025, 0.5], ["Ge", "8i", 0.1648, 0.1799, 0.3445]], "relaxed_in": "r²SCAN", "starting_structure": "a calculated one from the Materials Project"}, "ground_state": {"method": "r²SCAN", "program": "dft", "energy_above_hull_meV_per_atom": 0, "magnetic_order": "antiferromagnetic"}, "notes_on_the_results": {"notes": ["With 2% less and more volume (steps of 0.02 in ln V), and the shape and atoms relaxed, in the same magnetic order, the pressure changes by +1.66 and −1.57 GPa, which is a bulk modulus of 80.7 GPa. Each 1% of volume changes a by 0.39%, b by 0.46% and c by 0.15%.", "The integral of the spin density's size, which is 0.97 μB per atom, changes by −2.68% when squeezed and by +2.38% when stretched, so d ln m/d ln V is 1.27."]}, "run_times": {"this_property": ["r²SCAN relaxation in a fixed cell, 6 runs (96 atoms, 72 k-points, spin-polarised): from 5.8 min (2 steps) to 15 min (4 steps) on 16 vCPUs (Intel Xeon), summing to 67 min."]}}